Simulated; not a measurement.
{"formula": "Nb5ZnSn3", "space_group": "P6_3/mcm", "property": "electric field gradients and quadrupole couplings", "method": {"name": "r²SCAN", "program": "dft", "known_error": "In our tests on 74 crystals, 83 quadrupole couplings of various elements lay typically 10% from the measured ones, and within 25% four times in five, though small ones can be far off."}, "notes": ["The gradients are for atoms at rest. Vzz is the tensor's principal value of largest size. A coupling is the size of eQVzz/h, for the isotope's tabulated quadrupole moment Q (Stone, IAEA, INDC(NDS)-0833, 2021). A site's number counts its element's sites in the structure's order.", "Spin–orbit coupling is left out, which can move the gradients at and beside Sn. In our tests it moved some heavy elements' by next to nothing, and Bi's in Bi₂Se₃ by over half."], "caution": "Some of these results are doubtful; see the notes after them.", "values": {"sites": {"Nb1": {"Vzz_1e21_V_per_m2": -6.18, "asymmetry": 0.0, "Vzz_axis": "along c (towards a neighbouring Nb)", "isotope": "93Nb", "quadrupole_coupling_size_MHz": 47.8, "highest_NQR_line_MHz": 7.96}, "Nb2": {"Vzz_1e21_V_per_m2": -2.5, "asymmetry": 0.37, "Vzz_axis": "at right angles to c (towards a neighbouring Sn)", "isotope": "93Nb", "quadrupole_coupling_size_MHz": 19.4, "highest_NQR_line_MHz": 3.19}, "Zn": {"Vzz_1e21_V_per_m2": -0.57, "asymmetry": 0.0, "isotope": "67Zn", "quadrupole_coupling_size_MHz": 1.68, "highest_NQR_line_MHz": 0.504}, "Sn": {"Vzz_1e21_V_per_m2": 8.04, "asymmetry": 0.81}}}, "structure": {"cell": {"a": 8.304, "c": 5.582}, "sites": [["Nb", "4d", "1/3", "2/3", 0], ["Nb", "6g", 0.2697, 0, 0.25], ["Zn", "2b", 0, 0, 0], ["Sn", "6g", 0.6131, 0, 0.25]], "relaxed_in": "r²SCAN", "starting_structure": "a guess, made by putting other elements into another crystal's structure, and relaxing or resizing it with learned potentials"}, "ground_state": {"method": "r²SCAN", "program": "dft", "energy_above_hull_meV_per_atom": 0, "magnetic_order": "none"}, "notes_on_the_results": {"notes": ["By Löwdin's projections, Nb1's d orbitals hold 4.39 electrons, and dxy + dx²−y² − (dxz + dyz)/2 − dz² is −0.11, with z along the axis of Vzz; Nb2's d orbitals hold 4.60 electrons, and dxy + dx²−y² − (dxz + dyz)/2 − dz² is −0.18, with z along the axis of Vzz. These counts move charge from anions to cations, so they compare only between sites with like neighbours, and to about 0.03 electron. A positive imbalance makes Vzz more positive, but uneven p orbitals, which aren't counted, often outweigh it.", "At Zn and Sn, a coarser mesh of k-points may change the gradient by up to a quarter, or by 0.04 × 10²¹ V/m² where it is small.", "Where the asymmetry is near 1, Vzz's sign and axis say little."]}, "run_times": {"this_property": ["r²SCAN single point with electric field gradients (18 atoms, 768 k-points): 23 s on 16 vCPUs (Intel Xeon).", "r²SCAN single point with electric field gradients (18 atoms, 324 k-points): 50 s on 4 vCPUs (Intel Xeon).", "r²SCAN single point (18 atoms, 324 k-points): 77 s on 4 vCPUs (Intel Xeon).", "Together these used 15 vCPU-minutes."]}}